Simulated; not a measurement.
{"formula": "CuAl2Se3S", "space_group": "P1", "property": "orbital make-up of the electronic states", "method": {"name": "r²SCAN, with Löwdin's projections of the states", "program": "our DFT code", "known_error": "In our tests on 61 crystals, our DFT code and VASP agreed within 0.05 eV on a centre and 1 point on a share nine times in ten, but another choice of orbitals often changes a share by 10 to 60% of itself, and typically moves a centre by 0.1 eV, or by 0.3 for an early metal's d and 0.7 for a metal's p."}, "notes": ["Our DFT code projects the states on free atoms' orbitals, made orthogonal by Löwdin's method, and our own script averages over energy, so counts and shares are approximate.", "A shell's centre is the mean energy of the middle 80% of its filled states, over all its element's atoms, and its marks are the means around their 10% and 90% points. Its count includes its share of the bonds, so a formally empty shell has one too.", "Energies are from the Fermi level, and states are counted down to −12 eV, or −17 for Al 3p, Se 4p and S 3p. A shell may have gaps between its marks, so its centre is a mean and needn't be a level. Weight in a distant band can pull a mark far out, and the centre too.", "Densities of states are of both spins, and are converged to about 5%, except beside narrow peaks and in dips. Those at the Fermi level are averaged over about 0.1 eV, so beside a steep edge they take in its tail.", "The rest of the states lies in shells that aren't named, such as most elements' outer s, or in no orbital, as between the atoms. Most metals' empty p shells aren't projected on, so their neighbours' counts and shares take in part of that weight.", "These states are calculated without spin–orbit coupling, which would split Se 4p.", "The remaining notes are on the crystal's structure and ground state.", "r²SCAN can give a metal moments that are too large, or that the real one lacks, and can choose the wrong order."], "values": {"filled_shells": {"Cu 3d": {"electrons_per_atom": 9.6, "centre_eV": -2.11, "lower_mark_eV": -3.4, "upper_mark_eV": -0.6}, "Al 3p": {"electrons_per_atom": 1.6, "centre_eV": null, "lower_mark_eV": null, "upper_mark_eV": -1.5}, "Se 4p": {"electrons_per_atom": 4.6, "centre_eV": -2.51, "lower_mark_eV": -5.0, "upper_mark_eV": -0.5}, "S 3p": {"electrons_per_atom": 4.8, "centre_eV": -2.92, "lower_mark_eV": -5.4, "upper_mark_eV": -0.7}}, "states_at_the_fermi_level_per_eV_per_atom": 0.3, "mean_states_per_eV_per_atom_in_ranges_from_the_fermi_level": {"−1.5 to 0 eV": 0.81, "−0.3 to 0 eV": 0.64, "0 to 0.3 eV": 0.45, "0 to 1.5 eV": 0.095}, "shares_at_the_fermi_level_percent": {"Se 4p": 53, "Cu 3d": 30, "S 3p": 11, "Al 3p": 2, "the rest": 4}, "states_at_the_fermi_level_per_eV_per_atom_of_its_element": {"Cu 3d": 0.62, "Al 3p": 0.023, "Se 4p": 0.37, "S 3p": 0.22}}, "structure": {"cell": {"a": 5.53, "b": 5.585, "c": 6.457, "alpha": 64.5, "beta": 65.75, "gamma": 89.42}, "sites": [["Cu", "1a", 0, 0, 0], ["Al", "1a", 0.5198, 0.491, 0.9896], ["Al", "1a", 0.7601, 0.2415, 0.482], ["Se", "1a", 0.1389, 0.618, 0.2465], ["Se", "1a", 0.3851, 0.378, 0.7296], ["Se", "1a", 0.9004, 0.8618, 0.7318], ["S", "1a", 0.6372, 0.1297, 0.2368]], "relaxed_in": "r²SCAN", "starting_structure": "a calculated one from the Open Quantum Materials Database"}, "ground_state": {"method": "r²SCAN", "program": "our DFT code", "energy_above_hull_meV_per_atom": 70, "magnetic_order": "ferromagnetic"}, "notes_on_the_results": {"notes": ["Part of Al 3p lies far down, among the s bands, which pull its lower mark down to −12.9 eV, and can pull its centre too, which comes out at −6.04 eV, so neither is given as a value.", "Within 1.5 eV of the Fermi level the density of states, per eV and atom and averaged over about 0.1 eV, is highest (1.05) at −0.30 eV. Within 1.5 eV of the Fermi level it is lowest (0.000) at the upper end of that range."]}, "run_times": {"this_property": ["Our DFT code, r²SCAN single point with density of states (7 atoms, 7×7×7 k-mesh, 13×13×13 k-mesh for the density of states, spin-polarised): 2.4 min on 16 vCPUs (AMD EPYC)."]}}